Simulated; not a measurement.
{"film": "amorphous InGaZnO₄ (cooled at 3 K/ps)", "defect": "an oxygen vacancy", "method": "Plane-wave PAW DFT in VASP 6.6.1, with the potentials In_d, Ga_d_GW, Zn, O and H, at 450 eV, in a periodic amorphous cell of about 72 metal atoms, made self-consistent at the one k-point (¼, ¼, ¼). Each run begins with a rough one in PBEsol, which in a charged cell gives a BRMIX warning, as it starts from neutral atoms. Every run is a single point at a structure that r²SCAN relaxed in our DFT code, in a cell that a learned potential had quenched. A defect's structure is a minimum from a search about one site. It needn't be the lowest there, nor its charge the stable one. The cell has one defect for about 100 O, and a uniform background cancels any charge. Its O are matched to the perfect film's by the least movement, which also names any vacant site, and a distance from the defect is from the nearest of that site and its H. The O K edge is the absorption of X-rays by one O's 1s electron, in the dipole approximation, as the mean of three polarisations. The cell is made self-consistent, without spin, with a whole 1s electron or half of one taken from that O and from the cell, in the meta-GGA r²SCAN or LAK. With that density held, the empty levels are found at four special k-points. A line's energy is its level, plus the cost in total energy of the whole hole in the same functional, plus one constant for each method, which puts crystalline ZnO's highest peak at 537.6 eV, the median of seven published spectra, which span 1.1 eV. Lines are Gaussians, 1 eV wide at half height, and there are no vibrations or excitations of a second electron. Everything is for 528 to 548 eV. The edge is where the cross-section first reaches 0.25 Mb, the mean energy is weighted by it, and a peak is a maximum that stands out by 3% of the highest. An initial-state shift is the depth of r²SCAN's 1s level with no hole, less the mean in the perfect cell. For that, the levels of the half of the atoms that lie furthest from the defect are aligned with the perfect cell's. The O is the hydroxyl's, or at a vacancy the one within 4 Å whose level the vacancy changes most, up or down. It's compared with the O at the same site of the perfect film. A film's spectrum would be the mean over all its O. In, Ga and Zn count as bonded to O within 2.65, 2.35 and 2.5 Å, and to H within 2.45, 2.2 and 2.25, and H to O within 1.3.", "film's_making": "The film is modelled by 8 cubic, periodic and stoichiometric cells of 168 atoms, with no surface and no hydrogen of their own. A learned potential cooled each from a melt, at 3 K/ps from 1,900 to 700 K, at no pressure. r²SCAN relaxed the cells to zero pressure, though a cube keeps a shear stress of about 1 GPa, and aged them: it put a vacancy (neutral, and +2) or a proton at each O, or a hydride beside each metal atom, relaxed, undid that and relaxed again, and kept any form that was over 0.04 eV lower with no O–O or metal–metal bond. A wider search can still find lower ones. A sputtered or ALD film isn't made so, and its structure may differ.", "known_errors": "At three sites in r²SCAN with a whole hole, a 3×3×3 mesh in place of the four k-points changed the cross-section by 1% on average, and moved the edge and peaks by at most 0.1 eV, though a faint peak can come or go. No larger cell was tried, and no second code has repeated a spectrum.", "lab_check": "Six measured peaks of crystalline β-Ga₂O₃, In₂O₃ and Mg(OH)₂ were compared with our nearest ones. On the scale that we had fixed beforehand, from the highest peaks of ZnO and MgO, r²SCAN's with a whole hole were 1.0 eV off on average, or 30% of the peaks' spacing, which misses our bar of 15%. That matched different peaks of MgO, so after seeing the spectra we set the scale here on ZnO alone. On it the miss is 0.5 eV (15%) with a whole hole in either functional, which is no fresh test. Half a hole does as well on the oxides, but gives no separate first peak in the hydroxide. The heights weren't checked, and we found no measured spectrum of a film like these or of a defect.", "series": "O K edges: oxygen vacancies in amorphous InGaZnO₄ (cooled at 3 K/ps)", "cell": {"name": "cell 6, site 91", "atoms_with_no_defect": "In24 Ga24 Zn24 O96", "side_Å": 12.9, "film's_density_g/cm³": 5.88}, "charge": "0", "metals_about_the_vacant_site_in_the_perfect_film": "InGaZn", "atoms_within_4_Å_of_the_defect_or_described_below,_by_their_numbers_in_this_cell,_xyz_in_Å": "the vacant site: 0.00 0.00 0.00; Zn 71: 0.12 0.04 -1.52; In 19: -0.88 0.77 1.13; O 133: 1.97 0.59 -1.54; Ga 24: 1.03 -1.97 1.30; O 94: -0.46 -2.77 0.36; O 110: -0.20 -1.12 2.63; O 120: 2.25 -0.64 1.82; O 131: 1.27 2.77 0.38; O 135: 1.10 -1.79 -2.47; O 100: 2.28 -2.37 -0.13; Ga 45: 2.63 1.92 -0.53; O 111: 0.28 1.54 2.99; O 132: -0.60 0.31 -3.39; O 83: -2.88 1.91 -0.62; O 104: -2.96 0.25 1.88; O 112: -1.39 3.04 1.40; In 0: 0.65 -3.44 -1.27; In 9: 3.16 -1.21 -1.86; Zn 48: 2.03 2.35 2.33", "O": "atom 112", "is": "the most changed O within 4 Å", "neighbours_(and_how_many_O_each_metal_has)": "Ga at 1.83 Å (4 O), Ga at 1.84 Å (4 O), In at 2.33 Å (4 O)", "from_the_defect_Å": 3.62, "in_the_perfect_film": "Ga at 1.84 Å (4 O), Ga at 1.86 Å (4 O), In at 2.16 Å (5 O)", "moved_from_there_Å": 0.11, "initial-state_shift_in_r²SCAN_eV": 0.07, "of_which_the_change_from_the_perfect_film_eV": -0.43, "absorption_in_the_perfect_film": {"cross-section_in_Mb_at_every_0.5_eV_from_528_eV": {"r²SCAN, whole hole": "0.00 0.00 0.00 0.00 0.00 0.00 0.00 0.02 0.08 0.24 0.54 0.97 1.14 1.02 0.99 0.97 0.85 0.71 0.61 0.56 0.64 0.74 0.78 0.77 0.64 0.53 0.50 0.44 0.40 0.40 0.43 0.45 0.42 0.37 0.33 0.32 0.32 0.35 0.37 0.39 0.42", "r²SCAN, half a hole": "0.00 0.00 0.00 0.00 0.00 0.00 0.01 0.05 0.12 0.23 0.45 0.73 0.91 0.97 1.02 1.10 1.06 0.86 0.68 0.66 0.78 0.89 1.01 1.00 0.84 0.74 0.65 0.57 0.52 0.52 0.54 0.54 0.49 0.43 0.39 0.36 0.37 0.40 0.42 0.45 0.48", "LAK, whole hole": "0.00 0.00 0.00 0.00 0.00 0.00 0.00 0.02 0.10 0.28 0.58 0.96 1.09 1.00 0.96 0.93 0.84 0.70 0.57 0.52 0.60 0.69 0.73 0.74 0.63 0.53 0.50 0.44 0.39 0.40 0.43 0.44 0.41 0.35 0.32 0.31 0.32 0.36 0.37 0.38 0.41"}, "peaks_in_eV_(and_Mb)": {"r²SCAN, whole hole": "533.9 (1.14), 539.2 (0.79), 543.4 (0.46)", "r²SCAN, half a hole": "535.6 (1.11), 539.2 (1.03)", "LAK, whole hole": "533.9 (1.09), 539.3 (0.75), 543.3 (0.44)"}, "edge_eV": {"r²SCAN, whole hole": 532.52, "r²SCAN, half a hole": 532.55, "LAK, whole hole": 532.44}, "mean_energy_eV": {"r²SCAN, whole hole": 538.76, "r²SCAN, half a hole": 539.12, "LAK, whole hole": 538.75}}, "absorption_with_the_defect": {"cross-section_in_Mb_at_every_0.5_eV_from_528_eV": {"r²SCAN, whole hole": "0.00 0.00 0.00 0.00 0.00 0.01 0.03 0.10 0.19 0.37 0.68 0.89 0.93 1.05 1.10 0.88 0.68 0.64 0.66 0.71 0.72 0.70 0.70 0.61 0.54 0.51 0.44 0.39 0.40 0.46 0.53 0.53 0.47 0.38 0.32 0.31 0.34 0.37 0.41 0.42 0.41", "r²SCAN, half a hole": "0.00 0.00 0.00 0.00 0.00 0.02 0.06 0.11 0.19 0.36 0.54 0.70 0.86 1.06 1.13 1.04 0.87 0.75 0.77 0.83 0.88 0.93 0.89 0.78 0.72 0.63 0.54 0.50 0.52 0.58 0.65 0.64 0.55 0.44 0.38 0.37 0.39 0.44 0.48 0.47 0.46", "LAK, whole hole": "0.00 0.00 0.00 0.00 0.00 0.01 0.04 0.12 0.22 0.40 0.70 0.86 0.90 1.02 1.05 0.84 0.66 0.60 0.62 0.68 0.68 0.67 0.67 0.59 0.53 0.50 0.43 0.39 0.40 0.46 0.52 0.51 0.45 0.37 0.32 0.32 0.34 0.37 0.40 0.40 0.39"}, "peaks_in_eV_(and_Mb)": {"r²SCAN, whole hole": "534.8 (1.12), 537.8 (0.72), 543.3 (0.54)", "r²SCAN, half a hole": "534.9 (1.13), 538.6 (0.93), 543.2 (0.66)", "LAK, whole hole": "534.8 (1.07), 537.7 (0.69), 543.2 (0.52)"}, "edge_eV": {"r²SCAN, whole hole": 532.21, "r²SCAN, half a hole": 532.2, "LAK, whole hole": 532.13}, "mean_energy_eV": {"r²SCAN, whole hole": 538.75, "r²SCAN, half a hole": 539.06, "LAK, whole hole": 538.74}}, "change_from_the_perfect_film_eV": {"edge": {"r²SCAN, whole hole": -0.31, "r²SCAN, half a hole": -0.35, "LAK, whole hole": -0.31}, "mean energy": {"r²SCAN, whole hole": -0.01, "r²SCAN, half a hole": -0.05, "LAK, whole hole": -0.01}}, "run_times": ["r²SCAN ground state, with core levels and field gradients, in VASP, 2 runs (167 to 168 atoms): 761 to 799 s each on 16 vCPUs (AMD EPYC, Intel Xeon).", "r²SCAN single point with a core hole, and its absorption at that density, in VASP, 2 runs (167 to 168 atoms): 1,541 to 2,361 s each on 16 vCPUs (AMD EPYC, Intel Xeon).", "r²SCAN single point with half a core hole, and its absorption at that density, in VASP, 2 runs (167 to 168 atoms): 1,487 to 3,329 s each on 16 vCPUs (AMD EPYC).", "LAK single point with a core hole, and its absorption at that density, in VASP, 2 runs (167 to 168 atoms): 2,354 to 3,154 s each on 16 vCPUs (AMD EPYC, Intel Xeon).", "LAK ground state, with core levels and field gradients, in VASP, 2 runs (167 to 168 atoms): 859 to 1,612 s each on 16 vCPUs (AMD EPYC, Intel Xeon)."]}